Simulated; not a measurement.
{"series": "Responses to fields and strains: HfO2 with n Ca on cation sites and n anion vacancies, in a cell of 32 formula units, as a (111) film at +2% strain", "what_changes": "the number n", "about": "These values are gathered from the members' own records, and the series may have further members that aren't given here. A pair of members is compared in the methods that have both. The methods disagree on it if two put it in opposite orders, each by more than any stated margin, and it's otherwise too close to tell if one is within that margin. Signs are counted likewise. A percentage is null where the mean size is within the margin. Agreement between methods doesn't show that they're right.", "quantities": [{"quantity": "the polar phase's static permittivity normal to the film", "methods_and_checks": ["DFT, for one domain at 0 K, from structures that the learned potential PET-MAD proposed. Each functional has its own relaxations. Against measurements, the static permittivity of stress-free cells in r²SCAN+rVV10 had errors of −31 to +145% (8 values) in HfO2 and its alloys and −11 to +27% (6 values) in ZrO2 and its alloys."], "members": [{"member": "n = 0 (Hf32O64)", "r²SCAN+rVV10": 21.5, "r²SCAN": 22.3, "PBEsol": 22.9, "LDA": 21.6}, {"member": "n = 1 (Hf31CaO63)", "r²SCAN+rVV10": 21.9, "r²SCAN": 22.5, "PBEsol": 23.2, "LDA": 22.4}, {"member": "n = 2 (Hf30Ca2O62)", "r²SCAN+rVV10": 23.4, "r²SCAN": 23.6, "PBEsol": 24.9, "LDA": 25.5}], "agreement": {"margin": 0.2, "all methods": {"on_each_member's_sign": {"agree": 3, "disagree": 0}, "on_each_pair's_order": {"agree": 2, "disagree": 0, "too_close_to_tell": 1}}, "r²SCAN against r²SCAN+rVV10": {"on_each_member's_sign": {"agree": 3, "disagree": 0}, "on_each_pair's_order": {"agree": 2, "disagree": 0, "too_close_to_tell": 1}, "mean_difference": 0.533, "mean_absolute_difference_as_percent_of_the_mean_size": 2.4, "mean_absolute_difference_in_changes_between_members_as_percent_of_their_mean_size": 31.6}, "PBEsol against r²SCAN+rVV10": {"on_each_member's_sign": {"agree": 3, "disagree": 0}, "on_each_pair's_order": {"agree": 3, "disagree": 0}, "mean_difference": 1.4, "mean_absolute_difference_as_percent_of_the_mean_size": 6.3, "mean_absolute_difference_in_changes_between_members_as_percent_of_their_mean_size": 10.5}, "LDA against r²SCAN+rVV10": {"on_each_member's_sign": {"agree": 3, "disagree": 0}, "on_each_pair's_order": {"agree": 3, "disagree": 0}, "mean_difference": 0.9, "mean_absolute_difference_as_percent_of_the_mean_size": 4.0, "mean_absolute_difference_in_changes_between_members_as_percent_of_their_mean_size": 105.3}}}, {"quantity": "the polar phase's e33, in C/m²", "methods_and_checks": ["DFT, for one domain at 0 K, from structures that the learned potential PET-MAD proposed. Each functional has its own relaxations. Signs are for an axis along the polarisation, as counted from the fluorite structure. This quantity wasn't checked against measurements in HfO2 or ZrO2."], "members": [{"member": "n = 0 (Hf32O64)", "r²SCAN+rVV10": -1.41, "r²SCAN": -1.45, "PBEsol": -1.36, "LDA": -1.36}, {"member": "n = 1 (Hf31CaO63)", "r²SCAN+rVV10": -1.25, "r²SCAN": -1.31, "PBEsol": -1.18, "LDA": -1.17}, {"member": "n = 2 (Hf30Ca2O62)", "r²SCAN": -1.13, "PBEsol": -1.0, "LDA": -0.88}]}, {"quantity": "the polar phase's d33 with its plane clamped, in pm/V", "methods_and_checks": ["DFT, for one domain at 0 K, from structures that the learned potential PET-MAD proposed. Each functional has its own relaxations. Signs are for an axis along the polarisation, as counted from the fluorite structure. This quantity wasn't checked against measurements in HfO2 or ZrO2."], "members": [{"member": "n = 0 (Hf32O64)", "r²SCAN+rVV10": -1.06, "r²SCAN": -1.33, "PBEsol": -0.92, "LDA": -0.6}, {"member": "n = 1 (Hf31CaO63)", "r²SCAN+rVV10": -0.41, "r²SCAN": -0.93, "PBEsol": -0.26, "LDA": 0.57}, {"member": "n = 2 (Hf30Ca2O62)", "r²SCAN": 1.36, "PBEsol": 2.71, "LDA": 6.01}]}, {"quantity": "the monoclinic phase's static permittivity normal to the film, with its long axis (when stress-free) at about 55° to the film's normal, its twofold axis at about 55° to the film's normal and the normal within its obtuse angle", "methods_and_checks": ["DFT, for one domain at 0 K, from structures that the learned potential PET-MAD proposed. Each functional has its own relaxations. Against measurements, the static permittivity of stress-free cells in r²SCAN+rVV10 had errors of −31 to +145% (8 values) in HfO2 and its alloys and −11 to +27% (6 values) in ZrO2 and its alloys."], "members": [{"member": "n = 0 (Hf32O64)", "r²SCAN+rVV10": 19.2, "r²SCAN": 19.6, "PBEsol": 20.1, "LDA": 19.2}, {"member": "n = 1 (Hf31CaO63)", "r²SCAN+rVV10": 19.2, "r²SCAN": 19.6, "PBEsol": 20.1, "LDA": 19.1}, {"member": "n = 2 (Hf30Ca2O62)", "r²SCAN+rVV10": 18.2, "r²SCAN": 18.5, "PBEsol": 19.0, "LDA": 18.1}], "agreement": {"margin": 0.2, "all methods": {"on_each_member's_sign": {"agree": 3, "disagree": 0}, "on_each_pair's_order": {"agree": 2, "disagree": 0, "too_close_to_tell": 1}}, "r²SCAN against r²SCAN+rVV10": {"on_each_member's_sign": {"agree": 3, "disagree": 0}, "on_each_pair's_order": {"agree": 2, "disagree": 0, "too_close_to_tell": 1}, "mean_difference": 0.367, "mean_absolute_difference_as_percent_of_the_mean_size": 1.9, "mean_absolute_difference_in_changes_between_members_as_percent_of_their_mean_size": 10.0}, "PBEsol against r²SCAN+rVV10": {"on_each_member's_sign": {"agree": 3, "disagree": 0}, "on_each_pair's_order": {"agree": 2, "disagree": 0, "too_close_to_tell": 1}, "mean_difference": 0.867, "mean_absolute_difference_as_percent_of_the_mean_size": 4.6, "mean_absolute_difference_in_changes_between_members_as_percent_of_their_mean_size": 10.0}, "LDA against r²SCAN+rVV10": {"on_each_member's_sign": {"agree": 3, "disagree": 0}, "on_each_pair's_order": {"agree": 2, "disagree": 0, "too_close_to_tell": 1}, "mean_difference": -0.0667, "mean_absolute_difference_as_percent_of_the_mean_size": 0.4, "mean_absolute_difference_in_changes_between_members_as_percent_of_their_mean_size": 10.0}}}, {"quantity": "the tetragonal phase's static permittivity normal to the film, with its fourfold axis at about 55° to the film's normal", "methods_and_checks": ["DFT, for one domain at 0 K, from structures that the learned potential PET-MAD proposed. Each functional has its own relaxations. Against measurements, the static permittivity of stress-free cells in r²SCAN+rVV10 had errors of −31 to +145% (8 values) in HfO2 and its alloys and −11 to +27% (6 values) in ZrO2 and its alloys."], "members": [{"member": "n = 1 (Hf31CaO63)", "note": "In every method the tetragonal cell has distorted with the cell's own period, and only 11 to 33% of the Hf and Zr that could have eight bonds keep them. That can halve its permittivity. The tetragonal phase's ions don't respond linearly to fields of ±1 MV/cm in r²SCAN+rVV10, so its linear values may hold only for much smaller ones.", "r²SCAN+rVV10": 24.2, "r²SCAN": 26.2, "LDA": 23.1}, {"member": "n = 2 (Hf30Ca2O62)", "note": "In every method the tetragonal cell has distorted with the cell's own period, and only 18 to 27% of the Hf and Zr that could have eight bonds keep them. That can halve its permittivity.", "r²SCAN+rVV10": 22.7, "r²SCAN": 23.2, "PBEsol": 24.3, "LDA": 23.3}], "agreement": {"margin": 0.2, "all methods": {"on_each_member's_sign": {"agree": 2, "disagree": 0}, "on_each_pair's_order": {"agree": 0, "disagree": 0, "too_close_to_tell": 1}}, "r²SCAN against r²SCAN+rVV10": {"on_each_member's_sign": {"agree": 2, "disagree": 0}, "on_each_pair's_order": {"agree": 1, "disagree": 0}, "mean_difference": 1.25, "mean_absolute_difference_as_percent_of_the_mean_size": 5.3, "mean_absolute_difference_in_changes_between_members_as_percent_of_their_mean_size": 100.0}, "LDA against r²SCAN+rVV10": {"on_each_member's_sign": {"agree": 2, "disagree": 0}, "on_each_pair's_order": {"agree": 0, "disagree": 0, "too_close_to_tell": 1}, "mean_difference": -0.25, "mean_absolute_difference_as_percent_of_the_mean_size": 3.6, "mean_absolute_difference_in_changes_between_members_as_percent_of_their_mean_size": 113.3}}}]}